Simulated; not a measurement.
{"formula": "I", "space_group": "Cmce", "property": "relaxed structure and ground state", "method": {"name": "r²SCAN+D4", "program": "dft", "in_general": "The crystal is relaxed with density functional theory in a plane-wave PAW code, using r²SCAN+D4, with spin. That is r²SCAN, a meta-GGA functional, with the D4 correction for dispersion forces. DFT starts from a learned potential's guess (PET-MAD or PET-OMat) where that lies near the starting structure, and from the starting structure too where the guess goes far. A few collinear magnetic orders are tried wherever a moment survives, and the relaxation keeps the starting symmetry unless such an order lowers it. All this is at 0 K, for perfectly ordered crystals, without zero-point energy, spin–orbit coupling or a Hubbard U. D4 adds an attraction between pairs of atoms, whose strength goes by their elements, their numbers of neighbours and their estimated charges, and a term for triples. For many elements the pairs' strength can change abruptly with the number of neighbours, which put steps of up to 40 meV per atom in the energies of their measured crystals as we scaled the cells. Such steps turned up with Be, Na, Mg, K, Ca, Cr, Mn, Fe, Co, Ni, Rb, Sr, Tc, Ru, Pd, In, Sn, Cs, Ba, Eu, Re, Os, Tl and Pb, though seldom with some of them. Smaller ones, of up to about 7 meV per atom, also turned up with some of the other elements, most often Mo and W.", "caveats": ["Spin–orbit coupling, which is left out, may narrow this gap. In our tests on 207 iodides, pooled over methods from PBE and r²SCAN to hybrids and G₀W₀, it took 0.2 eV off the gap in the median, and up to 0.5."]}, "values": {"volume_Å3_per_atom": 42.19, "density_g_per_cm3": 4.99, "formation_energy_eV_per_atom": 0.0, "band_gap_eV": 1.2, "least_direct_gap_eV": 1.34, "magnetic_order": "none"}, "structure": {"cell": {"a": 7.514, "b": 4.586, "c": 9.795}, "sites": [["I", "8f", 0, 0.1589, 0.1204]], "relaxed_in": "r²SCAN+D4", "starting_structure": "a measured one from the Crystallography Open Database", "before_relaxation": {"space_group": "Cmce", "cell": {"a": 7.255, "b": 4.795, "c": 9.78}, "sites": [["I", "8f", 0, 0.15, 0.117]]}}, "measured": ["Measured at an unlisted temperature: a = 7.255 Å, b = 4.795 Å and c = 9.780 Å (Harris et al., Journal of the American Chemical Society, 1928; COD 1010091). Cells that old were often given in kX units, and so may be 0.2% too short. The relaxed volume is 0.8% smaller. In the measured cell, the relaxed fractional coordinates put every atom within 0.06 Å of its measured place."], "notes_on_the_results": {"notes": ["Relaxed I: space group Cmce, 4 atoms in the primitive cell, 42.19 Å³ per atom, 4.99 g/cm³", "Neighbours: I has 1 I at 2.77 Å.", "The strongest bonds, judged by their lengths, form separate I₂ groups, and the shortest contact between those is I–I at 3.42 Å.", "Formation energy: 0.000 eV per atom, from solid I₂ (space group Cmce).", "Magnetism: no moments survive from a start with parallel spins.", "Band gap (r²SCAN+D4): 1.20 eV, indirect, from Γ to a point near k = (1, 0.11, 0). The least direct gap is 1.34 eV, at Γ. Spin–orbit coupling, which is left out, may narrow this gap. In our tests on 207 iodides, pooled over methods from PBE and r²SCAN to hybrids and G₀W₀, it took 0.2 eV off the gap in the median, and up to 0.5. Here k is in the reciprocal axes of the conventional cell."]}, "run_times": {"this_calculation": ["r²SCAN+D4 single point (4 atoms, 75 k-points, spin-polarised): 9 s on 4 vCPUs (Intel Xeon).", "r²SCAN+D4 relaxation, 2 runs (4 atoms): 21 s (75 k-points, 9 steps) and 48 s (252 k-points, 8 steps) on 4 vCPUs (Intel Xeon).", "r²SCAN+D4 single point with band energies, 4 runs (4 atoms, 75 k-points): from 3 s (bands at 13 k-points) to 7 s (bands at 76 k-points) on 4 vCPUs (Intel Xeon), summing to 20 s.", "Together these used 6.5 vCPU-minutes."]}}